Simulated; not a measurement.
{"formula": "MoTeS", "space_group": "R3m", "property": "band gap", "method": {"name": "HSE06, without phonons or spin–orbit coupling, but for the values that name the coupling", "program": "dft", "known_error": "In our tests on 27 semiconductors to which it gave under 1 eV, HSE06 missed the measured gap by 0.2 eV on average."}, "notes": ["HSE06's band edges were sought on its k-mesh, at points where the ground state's bands lie at or near their edges, and where its own levels pointed to a narrower gap. So a place that symmetry doesn't fix is usually taken from those bands, and is only rough.", "The change that spin–orbit coupling makes to the gap is from HSE06 made self-consistent with it.", "Coordinates of k are in the reciprocal axes of the conventional cell."], "structure": {"cell": {"a": 3.356, "c": 19.789}, "sites": [["Mo", "3a", 0, 0, 0], ["Te", "3a", 0, 0, 0.2377], ["S", "3a", 0, 0, 0.4073]], "relaxed_in": "r²SCAN+rVV10", "starting_structure": "a calculated one from the Open Quantum Materials Database"}, "values": {"band_gap_eV": 0.94, "gap_type": "indirect", "valence_top_at": "zone-boundary point k = (0, 0, 1.5)", "conduction_bottom_at": "near k = (0.2, 0.2, 0)", "least_direct_gap_eV": 1.8, "least_direct_gap_at": "near k = (0.34, 0.33, 0.04)", "band_gap_with_spin_orbit_eV": 0.91, "least_direct_gap_with_spin_orbit_eV": 1.63}, "ground_state": {"method": "r²SCAN+rVV10", "program": "dft", "energy_above_hull_meV_per_atom": 59, "band_gap_eV": 0.6, "band_gap_with_spin_orbit_eV": 0.58, "magnetic_order": "none"}, "run_times": {"this_property": ["HSE06 single point with band energies, 2 runs (3 atoms): 5 s (50 k-points, bands at 1 k-point) and 16 s (256 k-points, bands at 4 k-points) on 16 vCPUs (AMD EPYC).", "HSE06 single point (3 atoms, 256 k-points): 11 s on 16 vCPUs (AMD EPYC).", "HSE06+SOC single point with band energies (3 atoms, 50 k-points, bands at 1 k-point): 15 s on 16 vCPUs (AMD EPYC).", "Together these used 13 vCPU-minutes."]}}